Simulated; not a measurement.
{"formula": "SrCl2", "space_group": "Fm-3m", "property": "the elastic constants, and the bulk, shear and Young's moduli, in HSE06", "method": {"name": "small strains in HSE06, starting from the crystal as relaxed in HSE06", "program": "dft", "run_in": "HSE06", "as_run": ["The DFT code strained the relaxed crystal in HSE06. Its stresses are corrected for a coarse k-mesh by runs of r²SCAN."], "in_general": "The crystal is relaxed in HSE06, with D3 dispersion if its ground state is in HSE06+D3 or has layers, chains or molecules, and strained slightly along each independent direction, in its magnetic order. Each cell's atoms are relaxed on a coarse k-mesh, and r²SCAN's change of stress on a fine one corrects for that, except in magnetic, correlated or nearly gapless insulators. The moduli are Hill's means at 0 K. The DFT code relaxes the crystal and each strained cell's atoms, and gives the stresses. Our own scripts combine them and fit the constants."}, "notes": ["The DFT code strained the relaxed crystal in HSE06. Its stresses are corrected for a coarse k-mesh by runs of r²SCAN."], "structure": {"cell": {"a": 7.007}, "sites": [["Sr", "4a", 0, 0, 0], ["Cl", "8c", 0.25, 0.25, 0.25]], "relaxed_in": "HSE06", "starting_structure": "a measured one from the Crystallography Open Database"}, "values": {"bulk_modulus_in_HSE06_in_GPa": 36, "shear_modulus_in_HSE06_in_GPa": 14, "Young's_modulus_in_HSE06_in_GPa": 38}, "notes_on_the_results": {"notes": ["Elastic constants in GPa (atoms relaxed under strains of about 1%): C₁₁ = 70.6, C₁₂ = 18.1, C₄₄ = 9.3.", "A polycrystal, by Hill's mean: bulk modulus 35.6 GPa, shear modulus 14.3 GPa, Young's modulus 37.8 GPa, Poisson's ratio 0.32.", "Held at the hybrid's lattice and not its own, and with its atoms relaxed, r²SCAN gives a bulk modulus of 36.7 GPa and a shear modulus of 14.9 GPa."]}, "run_times": {"this_calculation": ["r²SCAN relaxation in a fixed cell for the elastic constants, 3 runs (3 atoms, 6×6×6 k-mesh): from 5 s (1 step) to 14 s (2 steps) on 4 vCPUs (Intel Xeon), summing to 26 s.", "HSE06 relaxation in a fixed cell for the elastic constants, 2 runs (3 atoms, 4×4×4 k-mesh, 2 steps): 8 to 10 s each on 16 vCPUs (Intel Xeon).", "r²SCAN single point for the elastic constants, 4 runs (3 atoms): from 1 s (4×4×4 k-mesh) to 2 s (6×6×6 k-mesh) on 4 vCPUs (Intel Xeon), summing to 7 s.", "Together these used 7.0 vCPU-minutes."]}}